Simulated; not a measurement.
{"formula": "RbNpF5", "space_group": "C2/c", "property": "refractive index and optical absorption", "method": {"name": "r²SCAN by independent particles, moved to HSE06's gap, without excitons, local fields, phonons or spin–orbit coupling", "program": "dft", "known_error": "We have no test on magnets, and in our tests on 54 other crystals with direct gaps over 1.2 eV, it missed the refractive index measured below the gap by 3% on average."}, "notes": ["Spin–orbit coupling, which is left out, splits a partly filled f shell, and may change the gap and this spectrum markedly.", "The onsets share the error of HSE06's gap. We have no test on such magnets, and in our tests on four magnetic dioxides of actinides HSE06 missed the measured gap by 0.3 eV on average.", "Coordinates of k are in the reciprocal axes of the conventional cell.", "The remaining notes are on the crystal's structure and ground state.", "A partly filled 5f shell has several states in r²SCAN, and a calculation can end in one that is up to 0.1 eV per atom above the lowest, with another gap and another ranking of the magnetic orders.", "The ground state's moments on neptunium are the spins alone, without the orbital moments that spin–orbit coupling brings. The real moments on neptunium, and their order, may be quite different, or they may vanish.", "r²SCAN puts the filled 5f levels of neptunium too high and the empty ones too low, so the real gap may be much wider than r²SCAN's, as it was by 1.5 to 2 eV in our tests of three dioxides.", "r²SCAN can choose the wrong magnetic order, or give one to a crystal that really has none."], "caution": "Some of these results are doubtful; see the notes after them.", "structure": {"cell": {"a": 10.699, "b": 7.79, "c": 9.022, "beta": 114.74}, "sites": [["Rb", "4e", 0, 0.4747, 0.25], ["Np", "4a", 0, 0, 0], ["F", "4e", 0, 0.0444, 0.25], ["F", "8f", 0.0059, 0.2735, 0.9795], ["F", "8f", 0.217, 0.0089, 0.6087]], "relaxed_in": "r²SCAN", "starting_structure": "a calculated one from the Alexandria database"}, "values": {"refractive_index_at_long_wavelengths": 1.39, "electronic_permittivity": 1.93, "refractive_index_at_589_nm": 1.4, "refractive_index_at_589_nm_by_polarisation": {"along c": 1.37, "along b": 1.41, "perpendicular to the bc plane": 1.41}, "birefringence_at_long_wavelengths": 0.042, "birefringence_at_589_nm": 0.044, "abbe_number": 74, "onset_of_direct_absorption_at_1_per_μm_eV": 5.3, "onset_above_band_gap_eV": 1.2, "onset_of_direct_absorption_at_10_per_μm_eV": 7.95, "direct_absorption_at_589_nm_per_μm": 0, "efficiency_of_an_ideal_solar_cell_0.5_μm_thick_by_direct_absorption_percent": 0.0}, "ground_state": {"method": "r²SCAN", "program": "dft", "energy_above_hull_meV_per_atom": 72, "magnetic_order": "antiferromagnetic"}, "notes_on_the_results": {"notes": ["Every transition is moved up by 2.17 eV, which makes the least direct gap 4.11 eV, as in HSE06. That is also its band gap.", "The transition across r²SCAN's least direct gap, at the zone-boundary point k = (1, 0, 0), is forbidden or nearly so: its Kane energy 2|p|²/m is under 0.01 eV. No transition at that point up to 3.0 eV higher has a mean Kane energy of 1 eV.", "Direct absorption that is under 1 per μm, but can still matter in a thick piece, begins at the least direct gap of 4.11 eV.", "Some polarisation reaches 1 per μm at 5.28 eV, but from 6.04 to 7.58 eV none does, and only at 7.82 eV do they all. The first polarisation lies along c and the last nearly perpendicular to the bc plane, 84° apart. In between, the strongest absorption falls back to 0.00 per μm, at 6.23 eV.", "Up to 11 eV, the mean ε₂, smoothed by 0.1 eV, has 5 peaks, of which the lowest in energy and the most prominent are 1.2 at 8.1 eV, 2.2 at 9.3 eV, 1.4 at 9.8 eV and 1.3 at 10.3 eV.", "The shift exceeds the gap that it corrects, so the strength of the absorption near the edge is uncertain. Where that absorption is strong, the index is uncertain too, even at long wavelengths. In a magnet one shift for all transitions is crude, and those within an ion's own shell, which colour many such crystals, are missing. With Np, spin–orbit coupling could lower the edge by anything from almost nothing to about 1.2 eV, and no value from this spectrum is corrected for that. If p, d or f levels of Np form a band edge, spin–orbit coupling mixes them, which can brighten a weak or forbidden transition, though not one that parity forbids, and can shrink the spread between polarisations. r²SCAN misplaces the f levels of Np, so the transitions from or to them are unreliable.", "A weaker band lies below the main absorption, and the onset at 1 per μm may be either's."]}, "run_times": {"this_property": ["HSE06 single point with band energies, 2 runs (14 atoms, 30 k-points, spin-polarised): 5.7 min (bands at 6 k-points) and 2.0 h (bands at 4 k-points) on 16 vCPUs.", "PBEsol+U single point, 2 runs (14 atoms, 9 k-points, spin-polarised): 10 s to 2.2 min each on 4 vCPUs (Intel Xeon).", "PBEsol+U search for the lowest filling of the orbitals (14 atoms, 9 k-points, spin-polarised, light settings): 2.6 min on 4 vCPUs (Intel Xeon).", "r²SCAN single point with independent-particle optics, 2 runs (14 atoms, 128 k-points, spin-polarised): 62 s (1 k-point for the optics, 49 empty bands) and 8.4 min (87 empty bands, k·p interpolation between the k-points) on 16 vCPUs (AMD EPYC).", "Together these used 36 vCPU-hours."]}}